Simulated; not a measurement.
{"formula": "YPSe2S2", "space_group": "P-1", "property": "relaxed structure and formation energy", "method": {"name": "r²SCAN+rVV10", "program": "dft", "known_error": "On layered crystals in our tests, it missed measured formation enthalpies by 0.08 eV per atom and volumes by 1.9% on average. Its competing phases and elements may have used any of our builds. Put on one zero, their energies agreed within 0.13 meV per atom in nine of ten, but about one magnetic run in fifty ended in another state."}, "notes": ["A learned potential took the relaxation's first steps, and DFT finished it. No distortion of lower symmetry was looked for, except any that an order of spins or orbitals brings, so the crystal may be unstable against one.", "The hull is built from a list of measured and predicted phases of these elements, in the same method. Most of those were relaxed by a learned potential and then loosely by DFT, which in a few left the potential's cell as it was.", "In our tests the cohesive energies of 22 transition metals missed by 0.4 eV per atom on average, and a compound carries its elements' errors in proportion.", "A label such as Se1 counts that element's sites, in the structure's order.", "The formation energy is relative to hcp Y (ferromagnetic in r²SCAN+rVV10, unlike the real metal; the moments lower that metal by about 40 meV per Y atom), black P (measured enthalpies usually start from red P or else from white P, which lies higher), trigonal Se and orthorhombic S₈.", "The gap in r²SCAN+rVV10 is typically 20 to 30% too narrow, by our tests."], "structure": {"cell": {"a": 6.524, "b": 6.733, "c": 6.853, "alpha": 86.01, "beta": 87.14, "gamma": 84.84}, "sites": [["Y", "2i", 0.2068, 0.2064, 0.0664], ["P", "2i", 0.3038, 0.7627, 0.795], ["Se", "2i", 0.1081, 0.5202, 0.7451], ["Se", "2i", 0.3777, 0.764, 0.1093], ["S", "2i", 0.1016, 0.0125, 0.7414], ["S", "2i", 0.4393, 0.2474, 0.3778]], "relaxed_in": "r²SCAN+rVV10", "before_relaxation": {"source": "a calculated one from the Open Quantum Materials Database", "space_group": "P-1", "cell": {"a": 6.553, "b": 6.771, "c": 7.446, "alpha": 88.18, "beta": 87.49, "gamma": 84.62}, "sites": [["Y", "2i", 0.2044, 0.2095, 0.0601], ["P", "2i", 0.3052, 0.7571, 0.8078], ["Se", "2i", 0.1111, 0.5091, 0.762], ["Se", "2i", 0.3777, 0.7692, 0.0991], ["S", "2i", 0.0984, 0.0026, 0.7586], ["S", "2i", 0.4372, 0.2535, 0.3503]]}}, "values": {"formation_energy_eV_per_atom": -1.108, "energy_above_hull_meV_per_atom": 5, "cohesive_energy_eV_per_atom": 4.35, "band_gap_eV": 1.99, "gap_is_direct": false, "least_direct_gap_eV": 2.13, "density_g_per_cm3": 3.8, "volume_Å3_per_atom": 24.9, "magnetic_order": "none", "dimensions_of_bonding": 2, "is_polar": false, "nearest_neighbours_Å": {"P–S": 2.0, "P–Se": 2.22, "Y–S": 2.72}, "neighbours": {"Y": "3 S (1 at 2.72, 1 at 2.80 and 1 at 2.82 Å) and 4 Se at 2.93 to 3.08 Å", "P": "2 S at 2.00 and 2.07 Å and 2 Se at 2.22 and 2.23 Å", "Se1": "1 P at 2.22 Å and 2 Y at 2.94 and 3.00 Å", "Se2": "1 P at 2.23 Å and 2 Y at 2.93 and 3.08 Å", "S1": "1 P at 2.07 Å and 2 Y at 2.80 and 2.82 Å", "S2": "1 P at 2.00 Å and 1 Y at 2.72 Å"}, "shortest_distances_of_other_pairs_Å": {"Y–P": 3.4}, "lowest_mixture_of_other_formulas": [{"formula": "YPS4", "space_group": "I4_1/acd", "share_of_atoms": 0.5, "formation_energy_eV_per_atom": -1.235, "structure_is_from": "the Materials Project"}, {"formula": "YPSe4", "space_group": "P2_1/c", "share_of_atoms": 0.5, "formation_energy_eV_per_atom": -0.992, "structure_is_by_analogy": true}], "energy_above_that_mixture_meV_per_atom": 5}, "notes_on_the_results": {"notes": ["Through its 4 Se and 3 S, Y shares edges with 3 Y and 3 P, and a corner with 1 P. Through its 2 Se and 2 S, P shares edges with 3 Y, and a corner with 1 Y.", "The strongest bonds, judged by their lengths, form layers, and the shortest contact between those is S–S at 3.62 Å.", "Another structure of this formula, one from OQMD in space group P-1 too, is level with the crystal, and has nearly the same volume.", "No moments survive from a start with parallel spins.", "The band gap is indirect, from a point near k = (0.44, 0.01, −0.08) to a point near k = (0.1, 0, 0.33). The least direct gap lies at Γ. Here k is in the reciprocal axes of the conventional cell."]}, "run_times": {"relaxation_and_ground_state": ["The learned potential PET-MAD, first guess at the structure, which DFT may not use (12 atoms): 15 s on 4 vCPUs (Intel Xeon).", "r²SCAN+rVV10 single point (12 atoms, 36 k-points, spin-polarised): 8 s on 16 vCPUs (AMD EPYC).", "r²SCAN+rVV10 relaxation, 2 runs (12 atoms): 13 s (144 k-points, 2 steps) and 15 s (36 k-points, 9 steps) on 16 vCPUs (AMD EPYC).", "r²SCAN+rVV10 single point with band energies, 2 runs (12 atoms, 36 k-points): 8 s (bands at 58 k-points) and 12 s (bands at 126 k-points) on 16 vCPUs (AMD EPYC).", "r²SCAN+rVV10 single point with band energies, 2 runs (12 atoms, 36 k-points, bands at 15 k-points): 13 to 15 s each on 4 vCPUs (AMD EPYC).", "Together these used 18 vCPU-minutes."]}}